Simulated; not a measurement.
{"formula": "FeSi2", "space_group": "Fm-3m", "property": "vacancy", "of": {"defect": "Si vacancy", "charge": 0}, "method": {"name": "r²SCAN supercell, relaxed in a fixed cell", "program": "dft", "known_error": "In 25 pure metals the vacancy's energy was 0.3 eV from the measured one on average and up to 1.1 eV off; no alloy or metallic compound was checked, and of magnetic compounds only two oxides, whose O vacancies were 0.3 and 0.9 eV too high."}, "notes": ["The remaining notes are on the crystal's structure and ground state.", "r²SCAN puts the magnetic metals Cr, Fe and Co too low in energy beside many of their compounds, so one that has been made can seem unstable, most of all where that element is among its competing phases.", "r²SCAN can give a metal moments that are too large, or that the real one lacks, and can choose the wrong order."], "caution": "The crystal's structure or ground state is in some doubt; see the notes after the results.", "structure": {"cell": {"a": 5.37}, "sites": [["Fe", "4a", 0, 0, 0], ["Si", "8c", 0.25, 0.25, 0.25]], "relaxed_in": "r²SCAN", "starting_structure": "a calculated one from the Materials Cloud three-dimensional crystals database, as copied in the data set Massive Atomic Diversity"}, "values": {"formation_energy_with_its_atom_put_in_its_element_eV": null, "element_as": null, "change_of_net_moment_muB": null}, "ground_state": {"method": "r²SCAN", "program": "dft", "energy_above_hull_meV_per_atom": 205, "magnetic_order": "antiferromagnetic"}, "notes_on_the_results": {"notes": ["Its energy isn't settled. Of the 23 atoms over 5.4 Å away, it moves 2 by more than the 0.5 Å that is allowed. The largest such move is Fe's 0.69 Å, so the supercell may be too small for it, or the crystal unstable. The crystal itself has a lower form, into which the defect lets it relax. With the atom put back, the supercell of 66 atoms relaxes to 91 meV per atom under the crystal, or 6.04 eV in all. There Fe has moved furthest, by 0.68 Å, and to within 0.1 Å the space group is P1. It seems to shift the Fermi level of so small a supercell, which can make its energy far too high. It changes the moments of atoms over 5.4 Å away by up to 1.2 μB, so the supercell has left the crystal's magnetic state. In a supercell of 66 atoms that repeats every 10.0 Å, the calculation gave 2.70 eV for the vacancy, against Si (space group Fd-3m). The vacancy is set against the supercell relaxed without it, which lies 6.04 eV under the undistorted crystal. The cell's net moment changed by 0.95 μB. A lone vacancy's energy in this crystal may be very different, so nothing here counts as a value. A learned potential (PET-OMat) finds the crystal itself ready to distort, as DFT does, so DFT started from the undistorted crystal. Other minima weren't looked for, and one may be lower.", "The remaining notes are on the crystal's structure and ground state.", "The crystal lies 205 meV per atom above another structure of this formula, a measured one (COD 2106045) in space group Cmce.", "In its magnetic order, a distortion strains the crystal by up to 0.3%, which is averaged out in the structure that is given."]}, "run_times": {"this_property": ["The learned potential PET-OMat, relaxations of a supercell with a vacancy (65 atoms, 1 defect position): 47 s on 16 vCPUs (AMD EPYC).", "r²SCAN relaxation in a fixed cell, with its SCF unconverged (65 atoms, 3×3×3 k-mesh, spin-polarised, 4 steps): 46 min on 16 vCPUs (AMD EPYC).", "r²SCAN relaxation in a fixed cell, with its SCF unconverged (66 atoms, 3×3×3 k-mesh, spin-polarised, 2 steps): 3.0 min on one H100 GPU.", "r²SCAN relaxation in a fixed cell, 2 runs (3×3×3 k-mesh, spin-polarised): 84 min (66 atoms, 13 steps) and 3.4 h (65 atoms, 20 steps) on 32 vCPUs (AMD EPYC).", "r²SCAN single point (6 atoms, 1,980 k-points, spin-polarised): 29 s on 16 vCPUs (AMD EPYC).", "r²SCAN single point (6 atoms, 297 k-points, spin-polarised): 14 s on 4 vCPUs (AMD EPYC 9R45).", "r²SCAN single point, 2 runs (180 k-points, spin-polarised): 11 min (65 atoms) and 11 min (66 atoms) on 32 vCPUs (AMD EPYC).", "Together these used 178 vCPU-hours and 3.0 min of an H100.", "Its runs, timed or not, include those on the perfect crystal, but not any shared ones behind its element's energy."]}}